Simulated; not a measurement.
{"formula": "InP", "crystal": "InP", "space_group": "F-43m", "property": "how much a point defect lowers the lattice thermal conductivity", "of": {"defect": "Sc on In's site", "site": "4a (0, 0, 0)", "charge": 0, "unpaired_electrons": 0, "guest's_distance_from_that_site_in_r²SCAN_Å": 0.01, "masses_amu": {"Sc": 45.0, "In": 114.8}, "1e20_per_cm3_as_percent_of_the_atoms": 0.26}, "series": ["Defects on In's site in InP, at a charge of 0, as scatterers of heat", "Sc on In's site in InP, at each charge, as a scatterer of heat", "Sc on In's site in different crystals, at a charge of 0, as a scatterer of heat"], "method": {"programs": "VASP 6.6.1 for the forces, phono3py 4.13 for three-phonon scattering and the Boltzmann equation, FourPhonon 1.3 for four-phonon scattering, and our own scripts for the sum over the three lowest branches, isotope scattering (by Tamura's formula), relaxations, force constants and T-matrix", "steps": ["The defect's spin and starting structure were taken from a separate search of ours in VASP, among several structures. By that search's energies in r²SCAN+rVV10, set against HSE06's band edges, this is its stable charge for Fermi levels from 0 to 1.42 eV above the valence-band top, in a gap of 1.42 eV.", "It was relaxed in r²SCAN in supercells of 64 and 216 sites, and from r²SCAN's structure in HSE06 and in PBEsol in 64, each at that method's own lattice constants. Since one k-point can distort a defect in the small supercell, r²SCAN relaxed it there with 4 symmetric ones, and the force that one alone then leaves was taken out of the other two methods' relaxations. Its distances and stretching constants are given for the large supercell in r²SCAN, and for the small one in the other two.", "In each of those, force constants were calculated for the guest and its first neighbours, and for any far-moved or spin-bearing atoms and their neighbours, by moves of ±0.02 Å, with symmetry used for equivalent atoms. In r²SCAN's small supercell that was done for the nearest 17 atoms, out to about the second neighbours, and every method takes the outer ones' part from there. HSE06 and PBEsol take the change from the small supercell to the large one from r²SCAN. Further out, to about 12 Å, the change in the force constants comes from the defect's strain and the pure crystal's third-order constants.", "Each phonon's rate of scattering is the T-matrix's, which holds to all orders for one defect in an endless crystal (after Mingo and others, 2010). It's averaged over the defect's orientations, multiplied by the concentration, and added to the phonon's other rates. A rate that is given for a frequency is a weighted mean over the phonons within about 12% of it, each scaled to it as the fourth power (or within about 20% and as the square, for the pure crystal's). So near a sharp resonance it can be far from the rate at that very frequency. Mass and bonds interfere, so their separate parts don't add up to the whole. A resonance here is a frequency at which one scattering channel's phase shift rises through an odd multiple of π/2, where that channel scatters as strongly as it can. It may be sharp or very broad, and is counted only if the shift goes on by at least 0.1π before it falls back. The shifts are found with the crystal's spectrum smoothed over about 0.2% of its highest frequency, so a resonance that needs a sharper feature of that spectrum, such as a flat band's edge, isn't counted. In 200 tests on coarser grids of frequencies and wavevectors, 96% gave the same result within 3%. In the others the lowest resonance moved by up to 60%, or was found on only one grid.", "The pure crystal was relaxed in each method, at 0 K and with no thermal expansion. HSE06's was relaxed in r²SCAN with the hybrid's change in the forces and stress added, as found in a supercell of 64 atoms.", "Its harmonic force constants come from moving each atom by ±0.02 Å, in r²SCAN in a supercell of 216 atoms. HSE06's and PBEsol's are those, plus the method's own difference from r²SCAN in 64 atoms. Each supercell has one k-point, away from Γ, and a cutoff of 420 eV. The host's In has its d shell in the PAW core. The dipoles' long-range part has VASP's Born charges in PBEsol, and the electronic permittivity in r²SCAN from our DFT code. It's multiplied by 1.01 in HSE06 and 0.87 in PBEsol, as fitted to their distant force constants.", "Its third- and fourth-order constants were fitted to the forces in small, randomly shaken supercells, in r²SCAN and in PBEsol. HSE06 has no fit of its own. It takes r²SCAN's, with the third order multiplied by 1.04, the ratio of the two methods' cubic forces in one shaken supercell.", "The conductivity is the lattice's alone, with three-phonon, four-phonon and natural isotope scattering, and is a mean over directions unless one is named. Relaxation times were summed over a mesh of 29,791 wavevectors, except in the three lowest branches, which our own script summed over 6,000 distinct ones that crowd towards Γ. There the three- and four-phonon rates are interpolated, with the three-phonon ones near Γ calculated on meshes two and four times as fine. For longer waves than were calculated, both are taken to fall as the square of the frequency. What the full solution of the Boltzmann equation adds to the relaxation times' result was taken from a mesh of 9,261 wavevectors, and the tunnelling between branches was added."], "known_error": "This method missed our pass mark against measurements at 300 K. For 11 impurities that give few free carriers, r²SCAN's added thermal resistivity is typically off by a factor of 1.6, either way, where the mark was 1.5. The worst three are off by 2.5 to 3, and the conductivity itself typically by 22%. Of 21 pairs of their samples that differ clearly, 15 are in the right order. A twelfth impurity gave no result. The change in the force constants is cut off beyond the nearest atoms, in every method alike. Against r²SCAN's own forces for a frozen sound wave, on ten dopants, that put the bonds' part of the scattering off by about 10% in the middle of the acoustic band, and by a typical factor of 1.5 (2.7 at worst) at the lowest frequencies tested, either way. Against published calculations of 12 defects, r²SCAN's added resistivity is within 40% for nine. For three shallow dopants it's about two to four times smaller than theirs, which we haven't explained."}, "results": {"r²SCAN": {"mean_conductivity_at_300_K_W_per_m_K": {"pure": 63.4, "1e17 per cm³": 63.3, "1e18 per cm³": 62.1, "1e19 per cm³": 53.0, "1e20 per cm³": 28.3, "1e21 per cm³": 11.2}, "defects_per_cm3_that_lower_it_by": {"a tenth": 5.4e+18, "half": 7.3e+19}, "with_1e20_defects_per_cm3": {"fall_at_300_K_percent": 55, "added_thermal_resistivity_at_300_K_m_K_per_kW": 20, "conductivity_at_300_K_with_part_of_the_scattering_W_per_m_K": {"the change of mass alone": 39.1, "the change of the bonds alone": 35.8}, "other_conductivities_W_per_m_K": {"at 200 K": {"pure": 114, "with_defects": 39.0}, "at 400 K": {"pure": 41.8, "with_defects": 22.4}, "at 600 K": {"pure": 23.1, "with_defects": 15.5}, "with boundaries that limit free paths to 20 nm, at 300 K": {"pure": 5.05, "with_defects": 3.95}, "with boundaries that limit free paths to 100 nm, at 300 K": {"pure": 14.2, "with_defects": 8.77}, "with boundaries that limit free paths to 1000 nm, at 300 K": {"pure": 36.9, "with_defects": 17.3}}, "below_which_half_of_the_heat_is_carried_by_relaxation_times_at_300_K": {"frequency_THz": {"pure": 1.5}, "free_path_nm": {"pure": 620}}, "mean_scattering_rates_of_phonons_at_300_K_per_ns": {"0.5 THz": {"by_the_defects": 0.07, "by_their_mass_alone": 0.018, "by_their_bonds_alone": 0.053, "in_the_pure_crystal": 1.2}, "1 THz": {"by_the_defects": 1.5, "by_their_mass_alone": 0.35, "by_their_bonds_alone": 1.2, "in_the_pure_crystal": 5.0}, "1.5 THz": {"by_the_defects": 12, "by_their_mass_alone": 2.5, "by_their_bonds_alone": 11, "in_the_pure_crystal": 5.9}, "2 THz": {"by_the_defects": 31, "by_their_mass_alone": 14, "by_their_bonds_alone": 22, "in_the_pure_crystal": 20}}}, "lowest_resonance": {"frequency_THz": 2.9}, "the_guest's_neighbours": [{"to": "4 P", "distance_Å": 2.56, "stretching_constant_eV_per_Å2": 5.8}], "In's_neighbours_in_the_pure_crystal": [{"to": "4 P", "distance_Å": 2.58, "stretching_constant_eV_per_Å2": 5.6}], "principal_stiffnesses_against_moving_that_atom_alone_eV_per_Å2": {"Sc": [9.6, 9.6, 9.6], "In in the pure crystal": [9.1, 9.1, 9.1]}}, "HSE06": {"mean_conductivity_at_300_K_W_per_m_K": {"pure": 70.2, "1e17 per cm³": 70.0, "1e18 per cm³": 68.6, "1e19 per cm³": 58.1, "1e20 per cm³": 30.4, "1e21 per cm³": 11.8}, "defects_per_cm3_that_lower_it_by": {"a tenth": 5.1e+18, "half": 6.8e+19}, "with_1e20_defects_per_cm3": {"fall_at_300_K_percent": 57, "added_thermal_resistivity_at_300_K_m_K_per_kW": 19, "conductivity_at_300_K_with_part_of_the_scattering_W_per_m_K": {"the change of mass alone": 42.9, "the change of the bonds alone": 38.7}, "other_conductivities_W_per_m_K": {"at 200 K": {"pure": 124, "with_defects": 41.8}, "at 400 K": {"pure": 46.4, "with_defects": 24.2}, "at 600 K": {"pure": 26.5, "with_defects": 17.0}, "with boundaries that limit free paths to 20 nm, at 300 K": {"pure": 5.17, "with_defects": 4.06}, "with boundaries that limit free paths to 100 nm, at 300 K": {"pure": 14.8, "with_defects": 9.16}, "with boundaries that limit free paths to 1000 nm, at 300 K": {"pure": 39.8, "with_defects": 18.3}}, "below_which_half_of_the_heat_is_carried_by_relaxation_times_at_300_K": {"frequency_THz": {"pure": 1.6}, "free_path_nm": {"pure": 690}}, "mean_scattering_rates_of_phonons_at_300_K_per_ns": {"0.5 THz": {"by_the_defects": 0.063, "by_their_mass_alone": 0.016, "by_their_bonds_alone": 0.047, "in_the_pure_crystal": 1.1}, "1 THz": {"by_the_defects": 1.3, "by_their_mass_alone": 0.31, "by_their_bonds_alone": 1.1, "in_the_pure_crystal": 4.9}, "1.5 THz": {"by_the_defects": 10, "by_their_mass_alone": 2.1, "by_their_bonds_alone": 9.2, "in_the_pure_crystal": 4.6}, "2 THz": {"by_the_defects": 28, "by_their_mass_alone": 11, "by_their_bonds_alone": 23, "in_the_pure_crystal": 17}}}, "lowest_resonance": {"frequency_THz": 3.0}, "the_guest's_neighbours": [{"to": "4 P", "distance_Å": 2.56, "stretching_constant_eV_per_Å2": 5.9}], "In's_neighbours_in_the_pure_crystal": [{"to": "4 P", "distance_Å": 2.56, "stretching_constant_eV_per_Å2": 5.8}], "principal_stiffnesses_against_moving_that_atom_alone_eV_per_Å2": {"Sc": [9.8, 9.8, 9.8], "In in the pure crystal": [9.4, 9.4, 9.4]}}, "PBEsol": {"mean_conductivity_at_300_K_W_per_m_K": {"pure": 52.4, "1e17 per cm³": 52.3, "1e18 per cm³": 51.1, "1e19 per cm³": 42.5, "1e20 per cm³": 22.7, "1e21 per cm³": 9.44}, "defects_per_cm3_that_lower_it_by": {"a tenth": 4.4e+18, "half": 6.5e+19}, "with_1e20_defects_per_cm3": {"fall_at_300_K_percent": 57, "added_thermal_resistivity_at_300_K_m_K_per_kW": 25, "conductivity_at_300_K_with_part_of_the_scattering_W_per_m_K": {"the change of mass alone": 34.1, "the change of the bonds alone": 26.9}, "other_conductivities_W_per_m_K": {"at 200 K": {"pure": 97.6, "with_defects": 31.8}, "at 400 K": {"pure": 34.2, "with_defects": 17.8}, "at 600 K": {"pure": 18.5, "with_defects": 12.2}, "with boundaries that limit free paths to 20 nm, at 300 K": {"pure": 4.65, "with_defects": 3.55}, "with boundaries that limit free paths to 100 nm, at 300 K": {"pure": 12.4, "with_defects": 7.34}, "with boundaries that limit free paths to 1000 nm, at 300 K": {"pure": 30.6, "with_defects": 13.6}}, "below_which_half_of_the_heat_is_carried_by_relaxation_times_at_300_K": {"frequency_THz": {"pure": 1.4}, "free_path_nm": {"pure": 630}}, "mean_scattering_rates_of_phonons_at_300_K_per_ns": {"0.5 THz": {"by_the_defects": 0.12, "by_their_mass_alone": 0.021, "by_their_bonds_alone": 0.098, "in_the_pure_crystal": 1.5}, "1 THz": {"by_the_defects": 3.0, "by_their_mass_alone": 0.42, "by_their_bonds_alone": 2.7, "in_the_pure_crystal": 4.5}, "1.5 THz": {"by_the_defects": 27, "by_their_mass_alone": 3.6, "by_their_bonds_alone": 27, "in_the_pure_crystal": 9.6}, "2 THz": {"by_the_defects": 47, "by_their_mass_alone": 23, "by_their_bonds_alone": 30, "in_the_pure_crystal": 27}}}, "lowest_resonance": {"frequency_THz": 2.7}, "the_guest's_neighbours": [{"to": "4 P", "distance_Å": 2.54, "stretching_constant_eV_per_Å2": 5.8}], "In's_neighbours_in_the_pure_crystal": [{"to": "4 P", "distance_Å": 2.57, "stretching_constant_eV_per_Å2": 5.6}], "principal_stiffnesses_against_moving_that_atom_alone_eV_per_Å2": {"Sc": [9.3, 9.3, 9.3], "In in the pure crystal": [8.9, 8.9, 8.9]}}}, "agreement": "At 300 K, 1e20 of these defects per cm³ lower the mean conductivity by 55% in r²SCAN, 57% in HSE06 and 57% in PBEsol. So the methods roughly agree on the added resistivity, whose largest value is 1.35 times the smallest. Beside that of the In that it replaces, the guest's mean stiffness is 6% higher in r²SCAN, 4% higher in HSE06 and 5% higher in PBEsol. In r²SCAN and HSE06 the changes of mass and of the bonds scatter about equally; in PBEsol the change of the bonds alone scatters more than that of mass. The lowest resonance is at 2.9 THz in r²SCAN, 3.0 THz in HSE06 and 2.7 THz in PBEsol.", "structure": {"host": {"cell_in_Å": {"r²SCAN": {"a": 5.947}, "HSE06": {"a": 5.922}, "PBEsol": {"a": 5.932}}, "sites_in_r²SCAN": [["In", "4a", 0.0, 0.0, 0.0], ["P", "4c", 0.25, 0.25, 0.25]], "starting_structure": "a measured one from the Crystallography Open Database"}, "the_guest's_place_in_r²SCAN_as_fractions_of_the_cell": [0.001, 0.001, 0.999], "nearby_atoms_in_r²SCAN_in_Å_from_the_guest_with_x_along_a_and_y_in_the_plane_of_a_and_b": [["Sc", 0.0, 0.0, 0.0], ["P", 1.48, 1.48, 1.49], ["P", -1.48, -1.48, 1.48], ["P", -1.48, 1.48, -1.48], ["P", 1.48, -1.48, -1.48], ["In", 2.97, 2.97, 0.01], ["In", -0.01, 2.97, -2.97], ["In", 2.97, -0.01, -2.97], ["In", -2.98, -2.98, 0.01], ["In", -2.98, 0.0, -2.97], ["In", 2.97, 0.0, 2.98], ["In", -0.01, -2.98, 2.98], ["In", 2.97, -2.98, 0.0], ["In", 0.0, -2.98, -2.97], ["In", -2.98, 2.97, 0.0], ["In", -2.98, -0.01, 2.98], ["In", 0.0, 2.97, 2.98]]}, "notes": {"on all the methods": ["These values are for this defect alone, spread at random, with no clusters or precipitates. The higher concentrations may be far more than the crystal can dissolve.", "Spin–orbit coupling is left out.", "In r²SCAN, the added resistivity at 1e20 per cm³ changes by 1.7% without the finest mesh of wavevectors, by relaxation times, and by 3.7% if the second neighbours' own force constants come from the strain alone.", "The pure crystal's own force constants and scattering rates were calculated once beforehand, in 161 core-hours, which the runs below leave out."]}, "run_times": ["r²SCAN relaxation in VASP, 2 runs (64 to 216 atoms): 359 to 495 s each on 32 vCPUs (AMD EPYC).", "r²SCAN relaxation in VASP (64 atoms): 80 s on 16 vCPUs (AMD EPYC).", "r²SCAN force constants in VASP (64 atoms): 706 s on 16 vCPUs (AMD EPYC).", "the change in the force constants, and the supercell's stability, 4 runs: 1 to 2 s each on 4 vCPUs (AMD EPYC).", "r²SCAN force constants in VASP, 2 runs (216 atoms): 1,283 to 2,015 s each on 32 vCPUs (AMD EPYC).", "the T-matrix, and the Boltzmann equation in phono3py, 3 runs: 305 to 532 s each on 16 vCPUs (AMD EPYC, Intel Xeon).", "the scattering's phase shifts, for any resonances, 3 runs: 75 to 78 s each on 16 vCPUs (Intel Xeon).", "HSE06 relaxation in VASP (64 atoms): 304 s on 16 vCPUs (Intel Xeon).", "HSE06 force constants in VASP (64 atoms): 1,272 s on 16 vCPUs (Intel Xeon).", "PBEsol relaxation in VASP, 2 runs (64 atoms): 216 to 221 s each on 16 vCPUs (AMD EPYC).", "PBEsol force constants in VASP (64 atoms): 220 s on 16 vCPUs (Intel Xeon)."]}